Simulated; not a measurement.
{"formula": "La3YV4O16", "space_group": "C222", "property": "relaxed structure and formation energy", "method": {"name": "r²SCAN", "program": "dft", "known_error": "On oxides and halides in our tests, it missed measured formation enthalpies by 0.07 eV per atom and volumes by 1% on average. Its competing phases and elements may have used any of our builds. Put on one zero, their energies agreed within 0.13 meV per atom in nine of ten, but about one magnetic run in fifty ended in another state."}, "notes": ["A learned potential took the relaxation's first steps, and DFT finished it. No distortion of lower symmetry was looked for, except any that an order of spins or orbitals brings, so the crystal may be unstable against one.", "The hull is built from a list of measured and predicted phases of these elements, in the same method. Most of those were relaxed by a learned potential and then loosely by DFT, which in a few left the potential's cell as it was.", "In our tests the cohesive energies of 22 transition metals missed by 0.4 eV per atom on average, and a compound carries its elements' errors in proportion.", "A label such as La1 counts that element's sites, in the structure's order.", "Our list of phases has no other structure of this formula, so none was compared.", "In our tests on thirteen oxides of pentavalent V, the gap in r²SCAN was from 13% narrower than the measured one to 30% wider, and more often wider."], "caution": "Some of these results are doubtful; see the notes after them.", "values": {"formation_energy_eV_per_atom": -3.28, "energy_above_hull_meV_per_atom": 8, "cohesive_energy_eV_per_atom": 6.62, "band_gap_eV": 3.42, "density_g_per_cm3": 4.54, "volume_Å3_per_atom": 14.72, "magnetic_order": "none", "dimensions_of_bonding": 3, "is_polar": false, "nearest_neighbours_Å": {"V–O": 1.71, "Y–O": 2.34, "La–O": 2.42}, "neighbours": {"La1 and La2": "8 O at 2.42 to 2.57 Å", "Y": "8 O (4 at 2.34 and 4 at 2.48 Å)", "V1, V2 and V3": "4 O at 1.71 to 1.72 Å [VO₄ tetrahedron, angles 98 to 116°]", "O1 and O3": "1 V at 1.71 Å and 2 La at 2.47 to 2.53 Å", "O2 and O4": "1 V at 1.71 to 1.72 Å, 1 Y at 2.34 to 2.48 Å and 1 La at 2.42 to 2.57 Å"}, "shortest_distances_of_other_pairs_Å": {"La–V": 3.24, "Y–V": 3.24, "V–V": 3.96, "La–Y": 4.0}, "lowest_mixture_of_other_formulas": [{"formula": "LaVO4", "space_group": "I4_1/amd", "share_of_atoms": 0.75, "formation_energy_eV_per_atom": -3.287, "structure_is_from": "the Materials Project"}, {"formula": "YVO4", "space_group": "I4_1/amd", "share_of_atoms": 0.25, "formation_energy_eV_per_atom": -3.294, "structure_is_from": "the Materials Project"}], "energy_above_that_mixture_meV_per_atom": 8}, "structure": {"cell": {"a": 6.484, "b": 10.388, "c": 10.491}, "sites": [["La", "2a", 0, 0, 0], ["La", "4k", 0.25, 0.25, 0.2551], ["Y", "2c", 0.5, 0, 0.5], ["V", "2b", 0, 0.5, 0], ["V", "2d", 0, 0, 0.5], ["V", "4k", 0.25, 0.25, 0.7393], ["O", "8l", 0.085, 0.1609, 0.8305], ["O", "8l", 0.0845, 0.3429, 0.6507], ["O", "8l", 0.1677, 0.4101, 0.0885], ["O", "8l", 0.1732, 0.0874, 0.4128]], "relaxed_in": "r²SCAN", "before_relaxation": {"source": "a guess, made by putting other elements into another crystal's structure, and relaxing or resizing it with learned potentials", "space_group": "C222", "cell": {"a": 6.49, "b": 10.443, "c": 10.445}, "sites": [["La", "2a", 0, 0, 0], ["La", "4k", 0.25, 0.25, 0.2549], ["Y", "2c", 0.5, 0, 0.5], ["V", "2b", 0, 0.5, 0], ["V", "2d", 0, 0, 0.5], ["V", "4k", 0.25, 0.25, 0.7393], ["O", "8l", 0.0834, 0.1613, 0.8312], ["O", "8l", 0.0836, 0.343, 0.6501], ["O", "8l", 0.1692, 0.4103, 0.0893], ["O", "8l", 0.1741, 0.0873, 0.412]]}}, "notes_on_the_results": {"notes": ["Through its 8 O, La1 shares edges with 4 La and 2 V, and corners with 4 V. Through its 8 O, La2 shares edges with 2 La, 2 Y and 2 V, and corners with 4 V. Through its 8 O, Y shares edges with 4 La and 2 V, and corners with 4 V. Through its 4 O, V1 shares edges with 2 La, and corners with 4 La. Through its 4 O, V2 shares edges with 2 Y, and corners with 4 La. Through its 4 O, V3 shares edges with 2 La, and corners with 2 La and 2 Y.", "The formation energy is relative to double hcp La, hcp Y (ferromagnetic in r²SCAN, unlike the real metal; the moments lower that metal by about 40 meV per Y atom), bcc V and O₂ molecules.", "The LaVO₄ in the mixture lies 10 meV per atom below a measured form, which is in space group P2_1/c (COD 2300278).", "The relaxed crystal is itself among the listed phases, one built by analogy with a form of Gd₃YV₄O₁₆.", "No moments survive from a start with parallel spins.", "Whether the band gap is direct is left open, since the calculated cell is nearly 2 copies of a smaller one, whose bands it folds together."]}, "run_times": {"relaxation_and_ground_state": ["The learned potential PET-OMat, first guess at the structure, which DFT may not use (24 atoms): 14 s on 4 vCPUs (AMD EPYC).", "r²SCAN single point, 2 runs (24 atoms): 58 s (108 k-points) and 67 s (32 k-points, spin-polarised) on 4 vCPUs (Intel Xeon).", "r²SCAN relaxation (24 atoms, 32 k-points, 6 steps): 15 s on 16 vCPUs (Intel Xeon).", "r²SCAN single point with band energies, 2 runs (24 atoms, 32 k-points): 9 s (bands at 54 k-points) and 22 s (bands at 24 k-points) on 16 vCPUs.", "r²SCAN single point with band energies (24 atoms, 32 k-points, bands at 15 k-points): 59 s on 4 vCPUs (Intel Xeon).", "Together these used 25 vCPU-minutes."]}}